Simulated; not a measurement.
{"material": "amorphous Hf₂Si₂O₅N₂", "defect": "C in place of N", "method": "These results are calculated by density functional theory, in the hybrid HSE06 unless a key names another functional. The film is modelled by 6 periodic cells, with no surface, which were chosen from 12 for a low energy, a wide gap and few dangling bonds. First the learned potential PET-MAD-S 1.6 quenched them from the melt at about 70 K/ps, with springs to keep hot anions from pairing. r²SCAN then aged each by keeping whichever of over 100 local disturbances lowered it, and r²SCAN+rVV10 relaxed it to zero stress. Plain r²SCAN then relaxed its atoms once more. Each site is a random N atom of a cell. The film only relaxes about the defect, and isn't melted or annealed with it, so an impurity that was there during growth may be bonded otherwise. Our plane-wave PAW DFT code relaxed each charge at fixed volume and spin, first in r²SCAN (500 eV) from distorted starts and from the neighbouring charges' structures, and then in HSE06 (450 eV) from the best of those, at Γ. Spin–orbit coupling and zero-point motion are left out. Charged cells have Kumagai and Oba's correction, and vertical levels that of Gake et al., both in our own code, with the film's dielectric constants from perturbation theory in r²SCAN, at Γ in one to three of its cells.", "known_error": "In our tests, mostly on vacancies, H and main-group guests in oxides and nitrides, a site's thermodynamic level in HSE06 moved by 0.05 eV in VASP at the same structures (root mean square), by 0.2 in a cell four times as large, and by 0.2 with 60% more starts, which moved a mean of six sites by 0.1. Most hardly moved, and a few by 1 eV or more. Those starts moved HSE06's vertical levels by 0.4 eV, and formation energies in both HSE06 and r²SCAN by 0.2, apart from two sites in Si₃N₄. Where we compared them, HSE06's gaps of such cells lay from about 1.5 eV under measured ones (SiO₂ and AlN) to about 1 over (Nb₂O₅), so whether a level near an edge is in a real film's gap isn't settled.", "check_against_measurements": "We found no measured level of an identified defect in an amorphous nitride. In HSE06, eleven vertical levels in amorphous oxides were 0.9 eV from measured absorption, photoemission and detrapping energies (root mean square), which misses our bar of 0.6, though an absorption also has the attraction that these leave out. The error in a change was 1.2 eV, against 2.1 for predicting none. HSE06's thermodynamic levels in two silicate glasses failed against redox potentials in melts: under 80% of pairs were in order, and changes were worse than predicting none. A melt compensates each charge and these cells don't, and the errors follow the defect's charge, by about 1 eV for each unit.", "definitions": "A level is the Fermi level at which two relaxed charges are equal in energy, whatever barrier lies between them. A vertical level keeps the atoms of its first charge, and has no attraction between electron and hole. Each method's edges are its own highest filled and lowest empty levels of the same cell with nothing added. They can be tail states, and they and the film's own traps can lie on the miscoordinated atoms that a fast quench leaves. U is the level at which a charge gains an electron less that at which it loses one. It is given only at sites where every carrier is on or beside the defect, so its mean needn't be the difference of the mean levels. A carrier counts as spread if under about half of it lies in a sphere of 15 atoms' volume. So small a cell can't hold a shallow, hydrogen-like state. A state with no unpaired electron is spin-restricted. Each method has its own state of each charge, which is the lowest that it found, except that one with a spread carrier has to be 0.7 eV lower to count, and one with a carrier trapped elsewhere 0.5 eV. Charges that weren't tried can be lower, as the film itself can trap further carriers. A bond is any contact within 0.45 Å of the covalent radii's sum that no third atom bridges at over 80°. Formation energies have the Fermi level at the method's own valence edge, and exchange atoms with graphite and N₂ molecules. They leave out what the glass itself gained, where undoing the defect shows a gain. An atom's spin or share is that in its Voronoi cell.", "charges_tried": ["+2", "+1", "0", "−1"], "site": "3 of 6", "place_angstrom": [0.41, 4.94, 9.56], "bonds_of_the_N_that_was_there_in_r2scan": "Si at 1.71, Hf at 2.04, Hf at 2.12 Å", "the_host_cells_atoms_by_number_of_bonds_in_r2scan": {"Hf": {"5": 3, "6": 10, "7": 6, "8": 1}, "N": {"3": 8, "4": 12}, "O": {"2": 19, "3": 29, "4": 2}, "Si": {"4": 20}}, "structure_before_relaxing_made_from_the_r2scan_host": {"lattice_angstrom": [[11.173, -0.176, -0.069], [-0.179, 10.905, -0.076], [-0.07, -0.076, 11.481]], "positions_angstrom": {"Hf1": [9.82, 8.28, 0.69], "Hf2": [6.39, 10.63, 3.7], "Hf3": [3.21, 0.43, 2.74], "Hf4": [1.34, 8.07, 3.59], "Hf5": [1.79, 8.19, 10.33], "Hf6": [5.56, 7.29, 6.98], "Hf7": [5.02, 3.92, 2.46], "Hf8": [0.6, 6.17, 7.95], "Hf9": [10.5, 5.46, 2.31], "Hf10": [8.42, 5.91, 7.16], "Hf11": [3.77, 10.14, 5.66], "Hf12": [1.84, 3.45, 2.27], "Hf13": [9.34, 8.34, 8.86], "Hf14": [0.58, 10.73, 4.97], "Hf15": [7.4, 6.37, 3.82], "Hf16": [4.96, 10.08, 8.61], "Hf17": [9.96, 3.58, 8.81], "Hf18": [3.8, 6.68, 1.12], "Hf19": [6.39, 7.44, 10.22], "Hf20": [0.14, 4.32, 5.33], "N21": [3.0, 10.17, 9.88], "N22": [1.26, 10.11, 2.89], "N23": [10.41, 0.23, 6.31], "N24": [4.33, 10.01, 3.67], "N25": [6.77, 5.69, 5.77], "N26": [5.77, 7.52, 0.62], "N27": [3.21, 7.57, 2.92], "N28": [-0.15, 3.75, 3.24], "N29": [8.05, 8.77, 10.76], "N30": [10.16, 4.67, 6.95], "N31": [5.6, 9.84, 10.6], "N32": [5.9, 3.23, 7.0], "N33": [0.13, 6.4, 4.53], "N34": [2.65, 0.86, 4.87], "N35": [6.21, 8.26, 3.45], "N36": [6.58, 3.26, 1.05], "N37": [10.32, 7.41, 7.2], "N38": [2.17, 6.42, 11.23], "N39": [5.38, 3.5, 9.83], "O40": [4.33, 7.89, 5.35], "O41": [5.39, 3.59, 4.41], "O42": [4.85, 5.0, 0.46], "O43": [5.8, 5.7, 2.91], "O44": [6.05, 0.85, 8.27], "O45": [3.55, 0.02, 7.58], "O46": [10.53, 1.79, 8.65], "O47": [4.35, 5.33, 6.32], "O48": [3.27, 4.53, 8.61], "O49": [7.12, 5.39, 10.91], "O50": [9.33, 2.32, 4.76], "O51": [8.28, 7.71, 2.04], "O52": [7.72, 0.86, 0.13], "O53": [3.26, 2.95, 6.56], "O54": [5.73, 0.74, 5.55], "O55": [3.17, 4.92, 2.18], "O56": [9.19, 3.77, 10.67], "O57": [1.89, 7.54, 8.53], "O58": [3.61, 2.39, 2.49], "O59": [2.57, 3.73, 10.94], "O60": [8.31, -0.14, 4.65], "O61": [9.6, 10.22, 8.66], "O62": [3.36, 8.66, 0.29], "O63": [2.17, 3.65, 4.31], "O64": [8.97, 2.17, 2.0], "O65": [6.62, 1.28, 2.65], "O66": [8.96, 6.23, 9.4], "O67": [0.69, 4.64, 0.92], "O68": [8.75, 5.17, 3.04], "O69": [10.76, 0.79, 3.36], "O70": [9.62, 6.13, 0.47], "O71": [10.89, 8.16, 10.39], "O72": [1.35, 1.44, 1.63], "O73": [0.79, 2.49, 5.97], "O74": [1.96, 9.22, 5.37], "O75": [1.73, 5.15, 6.59], "O76": [4.94, 7.91, 8.85], "O77": [6.12, 5.7, 8.39], "O78": [7.99, 1.48, 6.75], "O79": [5.44, 9.36, 6.83], "O80": [8.77, 7.02, 5.28], "O81": [7.54, 7.78, 7.85], "O82": [10.33, 10.18, 1.06], "O83": [6.92, 9.84, 1.54], "O84": [10.72, 8.76, 4.64], "O85": [3.07, 1.92, 9.27], "O86": [7.95, 4.03, 8.35], "O87": [1.12, 0.15, 8.35], "O88": [0.06, 7.61, 2.02], "O89": [4.17, 0.23, 1.01], "Si90": [2.61, 0.43, 8.86], "Si91": [5.66, 4.38, 5.75], "Si92": [6.31, 4.06, 8.46], "Si93": [2.3, 2.42, 5.38], "Si94": [6.02, 4.16, 11.29], "Si95": [10.72, 0.36, 7.96], "Si96": [0.38, 0.22, 2.14], "Si97": [9.03, 0.92, 5.64], "Si98": [1.39, 4.95, 10.96], "Si99": [10.34, 7.39, 5.42], "Si100": [8.78, 5.3, 10.76], "Si101": [3.14, 4.48, 7.02], "Si102": [9.96, 2.28, 3.25], "Si103": [7.15, 10.2, -0.09], "Si104": [4.07, 10.05, -0.21], "Si105": [6.72, 8.21, 1.81], "Si106": [4.5, 8.25, 3.76], "Si107": [7.47, 1.9, 1.4], "Si108": [3.61, 3.38, 9.73], "Si109": [6.37, 1.56, 6.84], "C110": [0.41, 4.94, 9.56]}}, "gap_in_hse06_ev": 4.3, "gap_in_r2scan_ev": 3.34, "levels": [{"charges": "+2/+1", "above_valence_edge_in_hse06_ev": 1.35, "below_conduction_edge_in_hse06_ev": 2.95, "above_valence_edge_in_r2scan_ev": 0.76}, {"charges": "+1/0", "above_valence_edge_in_hse06_ev": 1.73, "below_conduction_edge_in_hse06_ev": 2.57, "above_valence_edge_in_r2scan_ev": 0.95}, {"charges": "0/−1", "above_valence_edge_in_hse06_ev": 2.1, "below_conduction_edge_in_hse06_ev": 2.21, "above_valence_edge_in_r2scan_ev": 1.51}], "vertical_levels": [{"from_charge": "+2", "to_charge": "+1", "above_valence_edge_in_hse06_ev": 2.82, "below_conduction_edge_in_hse06_ev": 1.49}, {"from_charge": "+1", "to_charge": "+2", "above_valence_edge_in_hse06_ev": -0.01, "below_conduction_edge_in_hse06_ev": 4.31, "notes_on_hse06": ["Here it lies within the valence band."]}, {"from_charge": "0", "to_charge": "+1", "above_valence_edge_in_hse06_ev": 0.03, "below_conduction_edge_in_hse06_ev": 4.28}, {"from_charge": "0", "to_charge": "−1", "above_valence_edge_in_hse06_ev": 3.23, "below_conduction_edge_in_hse06_ev": 1.08}, {"from_charge": "−1", "to_charge": "0", "above_valence_edge_in_hse06_ev": 1.09, "below_conduction_edge_in_hse06_ev": 3.22}], "u_by_charge_in_hse06_ev": {"+1": 0.38, "0": 0.37}, "states_in_hse06": [{"charge": "+2", "unpaired_electrons": 1, "carriers": "on or beside the defect", "lowest_of_the_charges_tried_at_fermi_levels": "below 1.35 eV", "formation_energy_in_r2scan_ev": 2.33, "correction_included_in_hse06_ev": 0.5, "bonds_of_the_added_C": "O at 1.44, Si at 1.88, Hf at 2.25 Å", "new_bonds_between_anions": ["O56–C110 at 1.44 Å"], "atoms_with_most_spin": [{"atom": "C110", "spin": 0.75}], "unpaired_electrons_tried_in_either_method": [1, 3], "starts": {"HSE06": 1, "r²SCAN": 16}, "largest_force_ev_per_angstrom": 0.035, "relaxed_positions_of_atoms_that_moved_over_0.15_angstrom": {"Hf8": [0.4, 6.17, 7.95], "Hf10": [8.33, 6.16, 7.06], "Hf17": [9.38, 3.08, 8.11], "N25": [6.67, 5.83, 5.75], "N30": [9.89, 4.62, 6.88], "N39": [5.21, 3.56, 9.87], "O45": [3.63, 0.14, 7.61], "O46": [10.73, 1.84, 8.65], "O47": [4.3, 5.36, 6.53], "O48": [3.01, 4.51, 8.72], "O49": [7.29, 5.14, 10.93], "O54": [5.88, 0.83, 5.57], "O56": [9.97, 4.16, 10.01], "O57": [1.78, 7.4, 8.54], "O59": [2.49, 3.7, 11.09], "O60": [8.29, -0.26, 4.88], "O65": [6.76, 1.22, 2.71], "O66": [8.83, 6.37, 9.32], "O67": [0.66, 4.64, 1.09], "O77": [6.38, 5.65, 8.39], "O78": [8.19, 1.66, 6.86], "O81": [7.49, 7.92, 7.84], "O86": [7.72, 3.49, 9.04], "Si98": [1.36, 4.94, 11.17], "Si100": [8.88, 5.33, 10.57], "Si101": [3.03, 4.52, 7.12], "Si108": [3.47, 3.39, 9.82], "C110": [0.08, 4.95, 9.81]}}, {"charge": "+1", "unpaired_electrons": 0, "carriers": "on or beside the defect", "lowest_of_the_charges_tried_at_fermi_levels": "above 1.35 eV and below 1.73 eV", "formation_energy_in_r2scan_ev": 3.09, "correction_included_in_hse06_ev": 0.12, "bonds_of_the_added_C": "O at 1.54, Si at 1.86, Hf at 2.20, Hf at 2.31 Å", "new_bonds_between_anions": ["O56–C110 at 1.54 Å"], "other_minima": [{"uncorrected_energy_over_this_in_hse06_ev": 0.63, "unpaired_electrons": 2}], "unpaired_electrons_tried_in_either_method": [0, 2], "starts": {"HSE06": 2, "r²SCAN": 16}, "largest_force_ev_per_angstrom": 0.025, "relaxed_positions_of_atoms_that_moved_over_0.15_angstrom": {"Hf8": [0.36, 6.12, 8.05], "Hf10": [8.34, 6.07, 7.08], "Hf17": [9.77, 3.34, 8.48], "N30": [9.96, 4.64, 6.88], "O46": [10.72, 1.72, 8.65], "O47": [4.31, 5.34, 6.52], "O48": [3.06, 4.5, 8.73], "O49": [7.26, 5.21, 10.94], "O56": [9.91, 4.13, 10.39], "O57": [1.77, 7.4, 8.56], "O59": [2.53, 3.67, 11.08], "O75": [1.61, 5.15, 6.7], "O77": [6.39, 5.61, 8.36], "O86": [7.85, 3.56, 8.92], "O87": [1.17, 0.0, 8.32], "Si100": [8.87, 5.39, 10.67], "Si101": [3.03, 4.51, 7.13], "C110": [0.02, 4.83, 9.8]}}, {"charge": "0", "unpaired_electrons": 1, "carriers": "on or beside the defect", "lowest_of_the_charges_tried_at_fermi_levels": "above 1.73 eV and below 2.10 eV", "formation_energy_in_r2scan_ev": 4.04, "bonds_of_the_added_C": "Si at 1.81, Hf at 2.14, Hf at 2.21 Å", "atoms_with_most_spin": [{"atom": "C110", "spin": 0.75}], "unpaired_electrons_tried_in_either_method": [1], "starts": {"HSE06": 1, "r²SCAN": 13}, "largest_force_ev_per_angstrom": 0.008, "relaxed_positions_of_atoms_that_moved_over_0.15_angstrom": {"O77": [5.96, 5.73, 8.43]}}, {"charge": "−1", "unpaired_electrons": 0, "lowest_of_the_charges_tried_at_fermi_levels": "above 2.10 eV", "formation_energy_in_r2scan_ev": 5.55, "correction_included_in_hse06_ev": 0.12, "bonds_of_the_added_C": "Si at 1.78, Hf at 2.05, Hf at 2.12 Å", "unpaired_electrons_tried_in_either_method": [0], "starts": {"HSE06": 1, "r²SCAN": 7}, "largest_force_ev_per_angstrom": 0.029, "relaxed_positions_of_atoms_that_moved_over_0.15_angstrom": {"Hf19": [6.53, 7.28, 10.16], "N31": [5.55, 10.02, 10.64], "O66": [8.68, 6.39, 9.52], "C110": [0.27, 5.07, 9.56]}}]}